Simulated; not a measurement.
{"formula": "CsTl2MnBr5", "space_group": "I4/mcm", "property": "magnetocrystalline anisotropy and orbital moments", "method": {"name": "r²SCAN with spin–orbit coupling, in the projected form, by second variation", "program": "dft", "known_error": "On insulators with first-row d³ or high-spin d⁵ ions in our tests, it missed the measured anisotropy by up to 0.35 meV per magnetic atom. On eight of those in the DFT code, second variation missed by up to 0.13 meV, which was half of that crystal's measured value, and gave the wrong sign for one with a tiny anisotropy. r²SCAN has no unique form for spins that can tilt. On 60 random magnets with small cells, in the DFT code but with older PAW data and coarser k-meshes, the spin–orbit part in its multicollinear form, which we trust less, differed from the projected form's by a median of 21%, and had the other sign for 6. In the projected form, second variation came within 10% of self-consistent runs for 56 of the 58 of those that had both."}, "notes": ["With so heavy an element, second variation can be a third off a self-consistent result.", "The anisotropy is for 0 K, and includes the dipolar energy. We haven't tested the orbital moments against measurements.", "An element's sites are numbered as they come in the structure.", "The remaining notes are on the crystal's structure and ground state.", "In our tests on five chlorides and bromides, the gap in r²SCAN with a U was up to 1.5 eV too narrow.", "With spin–orbit coupling a gap in r²SCAN+U+rVV10 is usually too narrow, so it needn't be nearer the real one than the gap without.", "r²SCAN+U+rVV10 can choose the wrong magnetic order, or give one to a crystal that really has none."], "caution": "Some of these results are doubtful; see the notes after them.", "structure": {"cell": {"a": 8.842, "c": 15.357}, "sites": [["Cs", "4a", 0, 0, 0.25], ["Tl", "8h", 0.1552, 0.6552, 0], ["Mn", "4b", 0, 0.5, 0.25], ["Br", "4c", 0, 0, 0], ["Br", "16l", 0.1548, 0.6548, 0.353]], "relaxed_in": "r²SCAN+U+rVV10 (U = 1.7 eV on Mn)", "starting_structure": "a calculated one from the Alexandria database"}, "values": {"anisotropy_constant_MJ_per_m3": -0.045, "anisotropy_energy_meV_per_magnetic_atom": -0.084, "easy_plane_at_right_angles_to": "c", "direction_is_clear_of_the_known_error": false, "orbital_moments_μB": {"spins along c": {"Mn": 0.012}, "spins along a": {"Mn": 0.016}}}, "ground_state": {"method": "r²SCAN+U+rVV10", "program": "dft", "energy_above_hull_meV_per_atom": 23, "magnetic_order": "antiferromagnetic"}, "notes_on_the_results": {"notes": ["In the calculated order, spins are opposed in all of the Mn–Mn pairs at 6.25 Å and in all at 7.68 Å. The real crystal's pattern can be another.", "Spin–orbit coupling is added to the collinear state by second variation. In r²SCAN the spin moments within atomic spheres are Mn ±4.34, Br2 ±0.04 μB. This calculation leaves out the U, so its moments and gap differ from the ground state's. Without spin–orbit coupling, and on a rough k-mesh, the gap is about 3.3 eV.", "The spins come out lying in the plane at right angles to c. Along c they cost 0.084 meV per magnetic atom more, so K = −0.045 MJ/m³. In our tests on insulators semilocal functionals have missed by as much as this K, so which direction is easiest is in some doubt.", "In meV per magnetic atom, the energy along a less that along c is made of −0.091 from spin–orbit coupling in second variation and +0.008 from the dipolar fields between the atoms (without a sample's shape). Half the change in each element's spin–orbit energy is Cs +0.000, Tl +0.008, Mn −0.023, Br −0.074. That splits what two elements cause together equally between them, and would add up to the first part if second order were exact.", "Orbital moments are means over a site's atoms, projected on orthogonalised (Löwdin) atomic orbitals, in second variation, and positive where parallel to the atom's spin.", "The dipolar part is summed over the spin density of the run without spin–orbit coupling. It leaves out each atom's field on itself, taking an atom to be all the points that lie nearest to it. With touching spheres as the atoms, it would be +0.005 meV per magnetic atom, in place of +0.008.", "In its projected form, r²SCAN sees the spin density only along the direction that is being tested, so a tilt of the spins away from that direction has no exchange field.", "The finest k-mesh has 128 points, with a smearing of 0.05 eV. The directions are compared by their free energies at that smearing. The PAW data and the cutoff, of 528 eV, are the defaults of the DFT code."]}, "run_times": {"this_property": ["r²SCAN single point (18 atoms, 16 k-points, spin-polarised): 15 s on 8 vCPUs (Intel Xeon).", "NumPy and SciPy, dipolar sum over the spin density: 21 s on 8 vCPUs (Intel Xeon).", "r²SCAN single point with force-theorem magnetic anisotropy, continued from the converged state, 2 runs (18 atoms, 16 k-points, spin-polarised): 41 s and 1.7 min (128-point k-mesh for the non-self-consistent bands) on 8 vCPUs (Intel Xeon).", "Together these used 24 vCPU-minutes."]}}